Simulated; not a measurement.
{"formula": "NbMoNi6", "space_group": "Pmm2", "property": "optical response and colour of a metal", "method": {"name": "r²SCAN", "program": "dft", "known_error": "In our tests on 21 metals, its reflectance near 633 nm missed the measured one by 4 percentage points in the median, but by 19 to 28 in copper, TiN and AuAl₂, and in an earlier test by 38 in VN."}, "notes": ["The spectrum is that of independent particles, without local fields or spin–orbit coupling. The free electrons' damping isn't calculated, but taken as 0.1 eV. The transitions between bands are smeared by 0.1 eV, and their lifetimes, which would smooth peaks and dips, are left out.", "A reflectance is a flat surface's at normal incidence, and the colour is that of its mirror reflection in daylight. They and ε are means over polarisations. The film is free-standing and has that mean ε, and the sunlight is AM1.5G. The sphere is far smaller than the wavelength, and a value for a range is a mean over photon energy.", "The lowest plasmon is taken as the first energy at which ε₁ rises through zero with an ε₂ under 2, or under 5 if that zero is sharp. The strongest peak of energy loss can lie far higher. Over 8 eV ε₁ often grazes zero, so the plasmon can be many eV wide, and another zero could have counted. Its energy hasn't been tested against measurement."], "values": {"unscreened_plasma_energy_of_free_electrons_eV": 3.23, "least_unscreened_plasma_energy_over_polarisations_eV": 2.21, "polarisation_of_plasmon_and_onset": "along b", "lowest_plasmon_eV": 9.91, "interband_onset_eV": null, "reflectance_percent": {"450 nm": 65, "550 nm": 61, "633 nm": 62, "650 nm": 61}, "permittivity_at_633_nm": {"ε1": 8.0, "ε2": 40}, "interband_ε2": {"0.5 eV": 44, "0.75 eV": 39, "1 eV": 41, "1.25 eV": 43, "1.5 eV": 42, "2 eV": 39, "3 eV": 27, "5 eV": 8.9}, "colour_CIELAB": {"L*": 83, "a*": 1, "b*": -3, "C*": 3}, "sunlight_absorbed_by_an_opaque_piece_percent": 38, "daylight_through_a_10_nm_film_percent": 10, "width_of_hyperbolic_range_eV": 0.0, "absorption_of_a_small_sphere_in_water_um2_per_um3": {"400 to 700 nm": 7.4, "700 to 1350 nm": 2.8}, "mean_interband_ε2_from_800_to_2500_nm": 41}, "structure": {"cell": {"a": 4.212, "b": 5.018, "c": 4.46}, "sites": [["Nb", "1a", 0, 0, 0], ["Mo", "1d", 0.5, 0.5, 0.3044], ["Ni", "1b", 0, 0.5, 0.9856], ["Ni", "1c", 0.5, 0, 0.3333], ["Ni", "2g", 0, 0.2555, 0.4926], ["Ni", "2h", 0.5, 0.2546, 0.8105]], "relaxed_in": "r²SCAN", "starting_structure": "a calculated one from the Materials Project"}, "ground_state": {"method": "r²SCAN", "program": "dft", "energy_above_hull_meV_per_atom": 0, "magnetic_order": "none"}, "notes_on_the_results": {"notes": ["The free electrons' plasma energy is 3.23 eV (2.7 along a, 4.4 along b and 2.2 along c). The plasmon is given for light polarised along b, where the crystal conducts best. That polarisation's ε₁ first rises through zero at 1.01 eV, but with an ε₂ of 41 that is too damped to count as a plasmon. The lowest zero that is sharp, or has little loss, is the plasmon at 9.91 eV.", "For light polarised along b, the ε₂ of the transitions between bands is already over 1 at 0.3 eV, the lowest energy that is looked at, so no onset is given. A clear window, in which it stays under 1 just above the plasmon, is looked for only where the plasmon lies under 5 eV.", "At 633 nm, depending on the polarisation, it reflects 59% along a, 63% along b and 63% along c, a contrast of 4 points.", "The absorption of a small sphere of it in water has no strong, clear peak between 0.5 and 5 eV, but rises to 50 μm² per μm³ by 5 eV. The sphere's plasmon needs ε₁ near −3.5 and a small ε₂.", "From 0.42 eV to 1.00 eV, ε₁ is negative for one polarisation and positive for another, and that is the widest of several such stretches. But to count as hyperbolic it has to be larger in size than ε₂ in both, and no such range is 0.05 eV wide. Within that stretch it comes nearest at 0.53 eV, where ε is 4.9 + 42i along a, −20 + 66i along b and 13 + 39i along c."]}, "run_times": {"this_property": ["r²SCAN single point with independent-particle optics (8 atoms, 588 k-points, 71 empty bands, k·p interpolation between the k-points): 37 min on 4 vCPUs (AMD EPYC)."]}}